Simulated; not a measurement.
{"formula": "Ti2Cu3", "space_group": "P4/nmm", "property": "surface energy and work function", "of": {"face": "(1 0 1)", "termination": "half a plane of Cu, with TiCu at 0.59 Å beneath it as cut"}, "method": {"name": "r²SCAN on a slab", "program": "dft", "known_error": "In our r²SCAN tests on four faces of Fe and Ni, work functions were 0.25 to 1.0 eV too low, and Fe's mean surface energy matched measurement; other magnets' are untested."}, "notes": ["The slab was started in the crystal's magnetic order, and no other was tried at the face.", "The surface stress is rough: in our test on one face of a metal, it went from 0.8 to 1.9 N/m with the mesh and the thickness.", "The moments are sizes, for each element's outermost atoms, however deep those lie. Each is within a sphere whose radius is about 0.4 of its atom's shortest bond, so a change in that bond at the face changes the value by that alone.", "The cut leaves half of one plane on each side, and a face that ends in a whole plane can have very different values.", "The slab is bare and stoichiometric. A learned potential (PET-OMat) chose its cut and starting positions, from which r²SCAN relaxed it. A reconstruction may have been missed, and no other thickness was tried.", "The remaining notes are on the crystal's structure and ground state.", "r²SCAN can give a metal moments that are too large, or that the real one lacks, and can choose the wrong order."], "caution": "The crystal's structure or ground state is in some doubt; see the notes after the results.", "structure": {"origin_choice": 2, "cell": {"a": 3.119, "c": 13.92}, "sites": [["Ti", "2c", 0.25, 0.25, 0.0609], ["Ti", "2c", 0.25, 0.25, 0.6459], ["Cu", "2c", 0.25, 0.25, 0.2549], ["Cu", "2c", 0.25, 0.25, 0.4556], ["Cu", "2c", 0.25, 0.25, 0.8357]], "relaxed_in": "r²SCAN", "starting_structure": "a measured one from the Crystallography Open Database", "slab": {"atoms": 80, "thickness_A": 12.2, "surface_cell": {"a": 3.12, "b": 28.53, "gamma": 90.0}}}, "values": {"surface_energy_J_per_m2": 2.38, "work_function_eV": 3.76, "tensile_surface_stress_averaged_over_directions_N_per_m": 2.2, "outer_atoms_move_out_from_slab_middle_A": {"Cu": -0.13}, "moment_within_spheres_of_topmost_atoms_μB": {"Ti": 0.02}, "their_moment_within_spheres_in_the_crystal_μB": {"Ti": 0.03}}, "ground_state": {"method": "r²SCAN", "program": "dft", "energy_above_hull_meV_per_atom": 2, "magnetic_order": "antiferromagnetic"}, "notes_on_the_results": {"notes": ["The cut breaks 31.5 Ti–Cu (2.60 to 2.70 Å), 13.5 Cu–Cu (2.53 to 2.54 Å) and 13.5 Ti–Ti (2.78 to 3.12 Å) bonds per nm², for the two new faces together.", "Another cut of this face gives 2.33 J/m².", "The remaining notes are on the crystal's structure and ground state.", "Learned potentials relaxed some other structures of this formula and put them higher, and DFT didn't calculate them, so one may still be lower."]}, "run_times": {"this_property": ["The learned potential PET-OMat, first guess at the structure, which DFT may not use (20 atoms): 9 s on 4 vCPUs (AMD EPYC).", "The learned potential PET-OMat, screening and relaxations of candidate slabs, 3 runs (at most 96 atoms): from 31 s (1 face) to 90 s (7 faces) on 16 vCPUs, summing to 2.8 min.", "r²SCAN relaxation in a fixed cell (20 atoms, 144 k-points, spin-polarised, cell with vacuum, 3 steps): 3.0 min on 16 vCPUs (AMD EPYC).", "r²SCAN relaxation in a fixed cell, 3 runs (80 atoms, 24 k-points, spin-polarised, cell with vacuum): from 21 min (4 steps) to 49 min (5 steps) on 32 vCPUs (AMD EPYC), summing to 1.7 h.", "r²SCAN single point, 4 runs (20 atoms, spin-polarised): from 66 s (972 k-points) to 5.6 min (324 k-points, cell with vacuum) on 16 vCPUs, summing to 13 min.", "r²SCAN single point, 3 runs (80 atoms, 36 k-points, spin-polarised, cell with vacuum): 38 to 77 min each on 32 vCPUs, summing to 2.8 h.", "Together these used 151 vCPU-hours.", "These runs were for 4 cuts of its faces together."]}}